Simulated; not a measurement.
{"formula": "Zr12Co6Sn", "space_group": "Im-3", "property": "magnetic moments under pressure", "method": {"name": "r²SCAN, from cells of slightly less and more volume with the shape and atoms relaxed, at 0 K", "program": "dft", "known_error": "In our tests of r²SCAN on three strongly magnetic metals, the net moment's fall with pressure was within 12% of the measured one in two of them, but three times too small in YFe₂, and in 29 crystals whose d ln m/d ln V was 1 or more, another meta-GGA found no magnetic order in half, and typically differed by a factor of two in the rest."}, "notes": ["The values leave out spin–orbit coupling.", "The remaining notes are on the crystal's structure and ground state.", "r²SCAN puts the magnetic metals Cr, Fe and Co too low in energy beside many of their compounds, so one that has been made can seem unstable, most of all where that element is among its competing phases."], "caution": "Some of these results are doubtful; see the notes after them.", "structure": {"cell": {"a": 9.014}, "sites": [["Zr", "24g", 0, 0.1857, 0.3042], ["Co", "12e", 0.1378, 0, 0.5], ["Sn", "2a", 0, 0, 0]], "relaxed_in": "r²SCAN", "starting_structure": "a calculated one from the Alexandria database"}, "values": {"log_moment_slope_with_log_volume": null, "hydrostatic_bulk_modulus_GPa": 106}, "ground_state": {"method": "r²SCAN", "program": "dft", "energy_above_hull_meV_per_atom": 110, "magnetic_order": "ferromagnetic", "kind_of_order_is_decided_in_this_method": false}, "notes_on_the_results": {"notes": ["With 2% less and more volume (steps of 0.02 in ln V), and the shape and atoms relaxed, in the same magnetic order, the pressure changes by +2.24 and −2.02 GPa, which is a bulk modulus of 106 GPa.", "The moments are too weak for a slope, at 0.041 μB per atom. From the squeezed cell to the stretched one, the integral of the spin density's size is 0.051, 0.041 and 0.000 μB per atom.", "Its elastic constants didn't settle whether the structure is mechanically stable, and these results are for it with its symmetry kept.", "The remaining notes are on the crystal's structure and ground state.", "DFT often gives a metal weak moments that the real one lacks, so this one's may not be real."]}, "run_times": {"this_property": ["r²SCAN relaxation in a fixed cell, 3 runs (19 atoms, 256 k-points, spin-polarised): from 1.8 min to 2.4 min (both of those: 4 steps) on 16 vCPUs (Intel Xeon), summing to 6.1 min."]}}